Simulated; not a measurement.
{"formula": "CdTcO4Br", "space_group": "C2/m", "property": "relaxed structure and formation energy", "method": {"name": "r²SCAN", "program": "dft", "known_error": "On oxides and halides in our tests, it missed measured formation enthalpies by 0.07 eV per atom and volumes by 1% on average. Its competing phases and elements may have used any of our builds. Put on one zero, their energies agreed within 0.13 meV per atom in nine of ten, but about one magnetic run in fifty ended in another state."}, "notes": ["The hull is built from a list of measured and predicted phases of these elements, in the same method. Most of those were relaxed by a learned potential and then loosely by DFT, which in a few left the potential's cell as it was.", "In our tests the cohesive energies of 22 transition metals missed by 0.4 eV per atom on average, and a compound carries its elements' errors in proportion.", "The density takes Tc's mass number as 98.", "A label such as O1 counts that element's sites, in the structure's order.", "Our list of phases has no other structure of this formula, so none was compared.", "Technetium has no stable isotope, so this crystal is radioactive.", "The gap of an oxide of Zn, Cd, In or tetravalent Sn in r²SCAN is often half the real one."], "structure": {"cell": {"a": 9.363, "b": 7.327, "c": 9.958, "beta": 119.72}, "sites": [["Cd", "4i", 0.1631, 0, 0.2027], ["Tc", "4i", 0.3592, 0, 0.6543], ["O", "4i", 0.2162, 0, 0.4609], ["O", "4i", 0.4473, 0, 0.3243], ["O", "8j", 0.1682, 0.3106, 0.2608], ["Br", "4i", 0.1624, 0, 0.9354]], "relaxed_in": "r²SCAN", "before_relaxation": {"source": "a calculated one from the Alexandria database", "space_group": "C2/m", "cell": {"a": 10.046, "b": 7.544, "c": 9.576, "beta": 119.15}, "sites": [["Cd", "4i", 0.1661, 0, 0.1976], ["Tc", "4i", 0.3779, 0, 0.672], ["O", "4i", 0.245, 0, 0.4684], ["O", "4i", 0.4381, 0, 0.3023], ["O", "8j", 0.1504, 0.3131, 0.2397], ["Br", "4i", 0.1382, 0, 0.9092]]}}, "values": {"formation_energy_eV_per_atom": -1.391, "energy_above_hull_meV_per_atom": 8, "cohesive_energy_eV_per_atom": 4.25, "band_gap_eV": 2.1, "gap_is_direct": false, "least_direct_gap_eV": 2.11, "density_g_per_cm3": 3.97, "volume_Å3_per_atom": 21.19, "magnetic_order": "none", "dimensions_of_bonding": 3, "is_polar": false, "nearest_neighbours_Å": {"Tc–O": 1.71, "Cd–O": 2.31, "Cd–Br": 2.65}, "neighbours": {"Cd": "4 O (1 at 2.31, 2 at 2.34 and 1 at 2.36 Å) and 2 Br at 2.65 and 2.66 Å [CdO₄Br₂ octahedron, angles 76 to 104°]", "Tc": "4 O (2 at 1.71 and 2 at 1.72 Å) [TcO₄ tetrahedron]", "O1": "1 Tc at 1.72 Å and 1 Cd at 2.36 Å (Tc–O–Cd 148°)", "O2": "1 Tc at 1.72 Å and 1 Cd at 2.31 Å (Tc–O–Cd 159°)", "O3": "1 Tc at 1.71 Å and 1 Cd at 2.34 Å (Tc–O–Cd 157°)", "Br": "2 Cd at 2.65 and 2.66 Å (87° apart)"}, "shortest_distances_of_other_pairs_Å": {"Cd–Cd": 3.66, "Cd–Tc": 3.93}, "lowest_mixture_of_other_formulas": [{"formula": "CdTc2O8", "space_group": "P-3m1", "share_of_atoms": 0.786, "formation_energy_eV_per_atom": -1.49, "structure_is_from": "OQMD"}, {"formula": "CdBr2", "space_group": "P6_3mc", "share_of_atoms": 0.214, "formation_energy_eV_per_atom": -1.066, "structure_is_from": "the Materials Project"}], "energy_above_that_mixture_meV_per_atom": 8}, "notes_on_the_results": {"notes": ["DFT reaches this structure both by itself and after a learned potential has taken the relaxation's first steps. No distortion of lower symmetry was looked for, except any that an order of spins or orbitals brings, so the crystal may be unstable against one.", "Through its 4 O and 2 Br, Cd shares an edge with 1 Cd, and corners with 4 Tc. Through its 4 O, Tc shares corners with 4 Cd.", "The formation energy is relative to hcp Cd, hcp Tc, O₂ molecules and solid Br₂.", "No moments survive from a start with parallel spins.", "The band gap is indirect, from the zone-boundary point k = (1, 0, −0.5) to a point near k = (0.74, 0, −0.2). At their nearest, the two edges' k-points lie 0.21 Å⁻¹ apart. The least direct gap lies at the zone-boundary point k = (1, 0, −0.5). Here k is in the reciprocal axes of the conventional cell."]}, "run_times": {"relaxation_and_ground_state": ["The learned potential PET-MAD, first guess at the structure, which DFT may not use (14 atoms): 14 s on 4 vCPUs (AMD EPYC).", "r²SCAN single point, 2 runs (14 atoms, spin-polarised): 15 s (32 k-points) and 16 s (45 k-points) on 4 vCPUs (Intel Xeon).", "r²SCAN single point (14 atoms, 144 k-points): 10 s on 16 vCPUs (AMD EPYC).", "r²SCAN relaxation (14 atoms, 45 k-points, 8 steps): 12 s on 16 vCPUs (AMD EPYC).", "r²SCAN relaxation, 2 runs (14 atoms): 6 s (30 k-points, 2 steps) and 16 s (24 k-points, 7 steps) on 4 vCPUs.", "r²SCAN single point with band energies (14 atoms, 45 k-points, bands at 76 k-points): 6 s on 16 vCPUs (AMD EPYC).", "r²SCAN single point with band energies, 2 runs (14 atoms, 45 k-points): 9 s (bands at 15 k-points) and 15 s (bands at 38 k-points) on 4 vCPUs (AMD EPYC).", "Together these used 14 vCPU-minutes."]}}